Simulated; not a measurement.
{"series": "XPS shifts: oxygen vacancies in amorphous InGaZnO₄", "what_changes": "the rate at which its melt was cooled, of whose effect the cells' later ageing undoes a part", "about": "These values are gathered from the members' own records, and the series may have further members that aren't given here. A pair of members is compared in the methods that have both. The methods disagree on it if two put it in opposite orders, each by more than any stated margin, and it's otherwise too close to tell if one is within that margin. Signs are counted likewise. A percentage is null where the mean size is within the margin. Agreement between methods doesn't show that they're right.", "quantities": [{"quantity": "the mean over a film of the Ga 2p shift of a metal with a share of the trapped electrons at charge 0, with the hole, in eV", "methods_and_checks": ["Plane-wave PAW DFT in VASP 6.6.1, with the potentials In_d, Ga_d_GW, Zn, O and H, at 450 eV, in a periodic amorphous cell of about 72 metal atoms, made self-consistent at the one k-point (¼, ¼, ¼). Each run begins with a rough one in PBEsol, which in a charged cell gives a BRMIX warning, as it starts from neutral atoms. Every run is a single point at a structure that r²SCAN relaxed in our DFT code, in a cell that a learned potential had quenched. A defect's structure is a minimum from a search about one site. It needn't be the lowest there, nor its charge the stable one. The cell has one defect for about 100 O, and a uniform background cancels any charge. Its O are matched to the perfect film's by the least movement, which also names any vacant site, and a distance from the defect is from the nearest of that site and its H. r²SCAN and LAK are meta-GGAs, and HSE06 is a screened hybrid. A shift is a core electron's binding energy, as XPS sees it, less its element's mean in the perfect cell. An initial-state shift has no hole, and is that of the depth of r²SCAN's 1s level, for the metals too. A shift with the hole comes from the cost in total energy of taking an electron from one atom's O 1s, In 3d, Ga 2p or Zn 2p shell and out of the cell, while the valence electrons relax, without spin, and the atoms and the other core electrons are held. That cost less the 1s level's depth is set against its mean over eight O, or two atoms of that metal, drawn at random from the perfect cell, and the difference is added to the initial-state shift. A defect's cell is aligned with the perfect one on the levels of the half of the atoms that lie furthest from the defect. The atoms described are any hydroxyl's O, the nearest metal to any H on metal and, where electrons are trapped, the nearby metal or pair of metals whose spheres gain most s electrons in r²SCAN. Beside an H, those must also match the metals that hold the electrons in our DFT code. If that leaves no O or no metal, the most changed one is added, which is that within 4 Å whose 1s level the defect moves most, up or down. In, Ga and Zn count as bonded to O within 2.65, 2.35 and 2.5 Å, and to H within 2.45, 2.2 and 2.25, and H to O within 1.3. An initial-state shift can have the wrong sign beside a defect: in our first 450 or so defects, r²SCAN's hole added 0.4 to 1.0 eV at a hydroxyl, and took 0.3 to 1.0 eV from a metal with trapped electrons, 0.2 ± 0.1 from a hydride's metal and 0.1 ± 0.2 from an O beside a vacancy. Beside a charged defect that was alone, with no free carriers, the shifts would be roughly 0.2 eV higher for each positive charge and lower for each negative one, which can be 100% of them, and that isn't added. The few drawn atoms leave the zero of the shifts with a hole unsure by about 0.04 eV, or 8% of a shift of 0.5 eV. In five defects' cells, a cutoff of 600 eV or four k-points moved r²SCAN's shifts by at most 0.01 eV, or 2% of their mean size. Between gases, such shifts were within about 5% of those of PySCF with all electrons, though each metal had only two or three gases. No larger cell was tried, and no second code has repeated a film. Against hydroxyls' measured O 1s shifts in eight crystalline hydroxides and oxyhydroxides, r²SCAN's were 14% (0.16 eV) off on average, mostly too small, which passes our bar of 25%. LAK's and HSE06's were 12% off. In amorphous InGaZnO₄, ZnGa₂O₄ and ZnAl₂O₄, seven separations of O 1s from a metal's line, less the same in that metal's own oxide, were 92% (0.23 eV) off in r²SCAN, which misses that bar, though the sources themselves scatter by 0.1 to 0.3 eV. The shifts of metal–metal bonds in GaSe and InSe had the right sign and were 33% too small, but are too few for a test. No shift at a vacancy or a hydride was checked. Sites with no such form, which can be most of them, give no value. Two sites that lead to one form count once, and a quantity is over those that have it in all its methods. The methods share their atoms, so they can agree on a difference that is only the sample's scatter."], "members": [{"member": "cooled at 3 K/ps", "note": "Over 20 values, with a standard error of about 0.06.", "r²SCAN": -0.38, "LAK": -0.41, "HSE06": -0.41}, {"member": "cooled at 10 K/ps", "note": "Over 36 values, with a standard error of about 0.05. In 5, the form leaves a lasting rearrangement of the film. In 3, the form is shallow in r²SCAN, and may ionise in a larger cell.", "r²SCAN": -0.42, "LAK": -0.46, "HSE06": -0.47}, {"member": "cooled at 270 K/ps", "note": "Over 19 values, with a standard error of about 0.06. In 6, the form leaves a lasting rearrangement of the film. In 1, the form relaxes to another structure in HSE06. In 1, the form is shallow in r²SCAN, and may ionise in a larger cell.", "r²SCAN": -0.45, "LAK": -0.48, "HSE06": -0.5}], "agreement": {"margin": 0.09, "all methods": {"on_each_member's_sign": {"agree": 3, "disagree": 0}, "on_each_pair's_order": {"agree": 0, "disagree": 0, "too_close_to_tell": 3}}, "LAK against r²SCAN": {"on_each_member's_sign": {"agree": 3, "disagree": 0}, "on_each_pair's_order": {"agree": 0, "disagree": 0, "too_close_to_tell": 3}, "mean_difference": -0.0333, "mean_absolute_difference_as_percent_of_the_mean_size": 8.0, "mean_absolute_difference_in_changes_between_members_as_percent_of_their_mean_size": null}, "HSE06 against r²SCAN": {"on_each_member's_sign": {"agree": 3, "disagree": 0}, "on_each_pair's_order": {"agree": 0, "disagree": 0, "too_close_to_tell": 3}, "mean_difference": -0.0433, "mean_absolute_difference_as_percent_of_the_mean_size": 10.4, "mean_absolute_difference_in_changes_between_members_as_percent_of_their_mean_size": null}}}, {"quantity": "the mean over a film of the Ga 2p shift of the most changed metal within 4 Å at charge +2, with the hole, in eV", "methods_and_checks": ["Plane-wave PAW DFT in VASP 6.6.1, with the potentials In_d, Ga_d_GW, Zn, O and H, at 450 eV, in a periodic amorphous cell of about 72 metal atoms, made self-consistent at the one k-point (¼, ¼, ¼). Each run begins with a rough one in PBEsol, which in a charged cell gives a BRMIX warning, as it starts from neutral atoms. Every run is a single point at a structure that r²SCAN relaxed in our DFT code, in a cell that a learned potential had quenched. A defect's structure is a minimum from a search about one site. It needn't be the lowest there, nor its charge the stable one. The cell has one defect for about 100 O, and a uniform background cancels any charge. Its O are matched to the perfect film's by the least movement, which also names any vacant site, and a distance from the defect is from the nearest of that site and its H. r²SCAN and LAK are meta-GGAs, and HSE06 is a screened hybrid. A shift is a core electron's binding energy, as XPS sees it, less its element's mean in the perfect cell. An initial-state shift has no hole, and is that of the depth of r²SCAN's 1s level, for the metals too. A shift with the hole comes from the cost in total energy of taking an electron from one atom's O 1s, In 3d, Ga 2p or Zn 2p shell and out of the cell, while the valence electrons relax, without spin, and the atoms and the other core electrons are held. That cost less the 1s level's depth is set against its mean over eight O, or two atoms of that metal, drawn at random from the perfect cell, and the difference is added to the initial-state shift. A defect's cell is aligned with the perfect one on the levels of the half of the atoms that lie furthest from the defect. The atoms described are any hydroxyl's O, the nearest metal to any H on metal and, where electrons are trapped, the nearby metal or pair of metals whose spheres gain most s electrons in r²SCAN. Beside an H, those must also match the metals that hold the electrons in our DFT code. If that leaves no O or no metal, the most changed one is added, which is that within 4 Å whose 1s level the defect moves most, up or down. In, Ga and Zn count as bonded to O within 2.65, 2.35 and 2.5 Å, and to H within 2.45, 2.2 and 2.25, and H to O within 1.3. An initial-state shift can have the wrong sign beside a defect: in our first 450 or so defects, r²SCAN's hole added 0.4 to 1.0 eV at a hydroxyl, and took 0.3 to 1.0 eV from a metal with trapped electrons, 0.2 ± 0.1 from a hydride's metal and 0.1 ± 0.2 from an O beside a vacancy. Beside a charged defect that was alone, with no free carriers, the shifts would be roughly 0.2 eV higher for each positive charge and lower for each negative one, which can be 100% of them, and that isn't added. The few drawn atoms leave the zero of the shifts with a hole unsure by about 0.04 eV, or 8% of a shift of 0.5 eV. In five defects' cells, a cutoff of 600 eV or four k-points moved r²SCAN's shifts by at most 0.01 eV, or 2% of their mean size. Between gases, such shifts were within about 5% of those of PySCF with all electrons, though each metal had only two or three gases. No larger cell was tried, and no second code has repeated a film. Against hydroxyls' measured O 1s shifts in eight crystalline hydroxides and oxyhydroxides, r²SCAN's were 14% (0.16 eV) off on average, mostly too small, which passes our bar of 25%. LAK's and HSE06's were 12% off. In amorphous InGaZnO₄, ZnGa₂O₄ and ZnAl₂O₄, seven separations of O 1s from a metal's line, less the same in that metal's own oxide, were 92% (0.23 eV) off in r²SCAN, which misses that bar, though the sources themselves scatter by 0.1 to 0.3 eV. The shifts of metal–metal bonds in GaSe and InSe had the right sign and were 33% too small, but are too few for a test. No shift at a vacancy or a hydride was checked. Sites with no such form, which can be most of them, give no value. Two sites that lead to one form count once, and a quantity is over those that have it in all its methods. The methods share their atoms, so they can agree on a difference that is only the sample's scatter."], "members": [{"member": "cooled at 3 K/ps", "note": "Over 11 values, with a standard error of about 0.17. In 7, the form leaves a lasting rearrangement of the film. In 7, the form lies over another that a wider search found at its site. In 1, the form relaxes to another structure in HSE06.", "HSE06": 0.6}, {"member": "cooled at 10 K/ps", "note": "Over 11 values, with a standard error of about 0.12. In 5, the form leaves a lasting rearrangement of the film. In 1, the form lies over another that a wider search found at its site.", "r²SCAN": 0.49, "LAK": 0.49}, {"member": "cooled at 270 K/ps", "note": "Over 8 values, with a standard error of about 0.12. In 5, the form leaves a lasting rearrangement of the film. In 1, the form lies over another that a wider search found at its site.", "r²SCAN": 0.75, "LAK": 0.73, "HSE06": 0.8}]}, {"quantity": "the mean over a film of the In 3d shift of a metal with a share of the trapped electrons at charge 0, with the hole, in eV", "methods_and_checks": ["Plane-wave PAW DFT in VASP 6.6.1, with the potentials In_d, Ga_d_GW, Zn, O and H, at 450 eV, in a periodic amorphous cell of about 72 metal atoms, made self-consistent at the one k-point (¼, ¼, ¼). Each run begins with a rough one in PBEsol, which in a charged cell gives a BRMIX warning, as it starts from neutral atoms. Every run is a single point at a structure that r²SCAN relaxed in our DFT code, in a cell that a learned potential had quenched. A defect's structure is a minimum from a search about one site. It needn't be the lowest there, nor its charge the stable one. The cell has one defect for about 100 O, and a uniform background cancels any charge. Its O are matched to the perfect film's by the least movement, which also names any vacant site, and a distance from the defect is from the nearest of that site and its H. r²SCAN and LAK are meta-GGAs, and HSE06 is a screened hybrid. A shift is a core electron's binding energy, as XPS sees it, less its element's mean in the perfect cell. An initial-state shift has no hole, and is that of the depth of r²SCAN's 1s level, for the metals too. A shift with the hole comes from the cost in total energy of taking an electron from one atom's O 1s, In 3d, Ga 2p or Zn 2p shell and out of the cell, while the valence electrons relax, without spin, and the atoms and the other core electrons are held. That cost less the 1s level's depth is set against its mean over eight O, or two atoms of that metal, drawn at random from the perfect cell, and the difference is added to the initial-state shift. A defect's cell is aligned with the perfect one on the levels of the half of the atoms that lie furthest from the defect. The atoms described are any hydroxyl's O, the nearest metal to any H on metal and, where electrons are trapped, the nearby metal or pair of metals whose spheres gain most s electrons in r²SCAN. Beside an H, those must also match the metals that hold the electrons in our DFT code. If that leaves no O or no metal, the most changed one is added, which is that within 4 Å whose 1s level the defect moves most, up or down. In, Ga and Zn count as bonded to O within 2.65, 2.35 and 2.5 Å, and to H within 2.45, 2.2 and 2.25, and H to O within 1.3. An initial-state shift can have the wrong sign beside a defect: in our first 450 or so defects, r²SCAN's hole added 0.4 to 1.0 eV at a hydroxyl, and took 0.3 to 1.0 eV from a metal with trapped electrons, 0.2 ± 0.1 from a hydride's metal and 0.1 ± 0.2 from an O beside a vacancy. Beside a charged defect that was alone, with no free carriers, the shifts would be roughly 0.2 eV higher for each positive charge and lower for each negative one, which can be 100% of them, and that isn't added. The few drawn atoms leave the zero of the shifts with a hole unsure by about 0.04 eV, or 8% of a shift of 0.5 eV. In five defects' cells, a cutoff of 600 eV or four k-points moved r²SCAN's shifts by at most 0.01 eV, or 2% of their mean size. Between gases, such shifts were within about 5% of those of PySCF with all electrons, though each metal had only two or three gases. No larger cell was tried, and no second code has repeated a film. Against hydroxyls' measured O 1s shifts in eight crystalline hydroxides and oxyhydroxides, r²SCAN's were 14% (0.16 eV) off on average, mostly too small, which passes our bar of 25%. LAK's and HSE06's were 12% off. In amorphous InGaZnO₄, ZnGa₂O₄ and ZnAl₂O₄, seven separations of O 1s from a metal's line, less the same in that metal's own oxide, were 92% (0.23 eV) off in r²SCAN, which misses that bar, though the sources themselves scatter by 0.1 to 0.3 eV. The shifts of metal–metal bonds in GaSe and InSe had the right sign and were 33% too small, but are too few for a test. No shift at a vacancy or a hydride was checked. Sites with no such form, which can be most of them, give no value. Two sites that lead to one form count once, and a quantity is over those that have it in all its methods. The methods share their atoms, so they can agree on a difference that is only the sample's scatter."], "members": [{"member": "cooled at 3 K/ps", "note": "Over 22 values, with a standard error of about 0.07. In 3, the form leaves a lasting rearrangement of the film. In 3, the form is shallow in r²SCAN, and may ionise in a larger cell.", "r²SCAN": -0.31, "LAK": -0.3, "HSE06": -0.36}, {"member": "cooled at 10 K/ps", "note": "Over 50 values, with a standard error of about 0.04. In 3, the form is shallow in r²SCAN, and may ionise in a larger cell. In 3, the form leaves a lasting rearrangement of the film.", "r²SCAN": -0.34, "LAK": -0.35, "HSE06": -0.4}, {"member": "cooled at 270 K/ps", "note": "Over 28 values, with a standard error of about 0.05. In 6, the form relaxes to another structure in HSE06. In 5, the form leaves a lasting rearrangement of the film.", "r²SCAN": -0.22, "LAK": -0.23, "HSE06": -0.28}], "agreement": {"margin": 0.09, "all methods": {"on_each_member's_sign": {"agree": 3, "disagree": 0}, "on_each_pair's_order": {"agree": 1, "disagree": 0, "too_close_to_tell": 2}}, "LAK against r²SCAN": {"on_each_member's_sign": {"agree": 3, "disagree": 0}, "on_each_pair's_order": {"agree": 1, "disagree": 0, "too_close_to_tell": 2}, "mean_difference": -0.00333, "mean_absolute_difference_as_percent_of_the_mean_size": 3.4, "mean_absolute_difference_in_changes_between_members_as_percent_of_their_mean_size": null}, "HSE06 against r²SCAN": {"on_each_member's_sign": {"agree": 3, "disagree": 0}, "on_each_pair's_order": {"agree": 1, "disagree": 0, "too_close_to_tell": 2}, "mean_difference": -0.0567, "mean_absolute_difference_as_percent_of_the_mean_size": 19.5, "mean_absolute_difference_in_changes_between_members_as_percent_of_their_mean_size": null}}}, {"quantity": "the mean over a film of the In 3d shift of the most changed metal within 4 Å at charge +2, with the hole, in eV", "methods_and_checks": ["Plane-wave PAW DFT in VASP 6.6.1, with the potentials In_d, Ga_d_GW, Zn, O and H, at 450 eV, in a periodic amorphous cell of about 72 metal atoms, made self-consistent at the one k-point (¼, ¼, ¼). Each run begins with a rough one in PBEsol, which in a charged cell gives a BRMIX warning, as it starts from neutral atoms. Every run is a single point at a structure that r²SCAN relaxed in our DFT code, in a cell that a learned potential had quenched. A defect's structure is a minimum from a search about one site. It needn't be the lowest there, nor its charge the stable one. The cell has one defect for about 100 O, and a uniform background cancels any charge. Its O are matched to the perfect film's by the least movement, which also names any vacant site, and a distance from the defect is from the nearest of that site and its H. r²SCAN and LAK are meta-GGAs, and HSE06 is a screened hybrid. A shift is a core electron's binding energy, as XPS sees it, less its element's mean in the perfect cell. An initial-state shift has no hole, and is that of the depth of r²SCAN's 1s level, for the metals too. A shift with the hole comes from the cost in total energy of taking an electron from one atom's O 1s, In 3d, Ga 2p or Zn 2p shell and out of the cell, while the valence electrons relax, without spin, and the atoms and the other core electrons are held. That cost less the 1s level's depth is set against its mean over eight O, or two atoms of that metal, drawn at random from the perfect cell, and the difference is added to the initial-state shift. A defect's cell is aligned with the perfect one on the levels of the half of the atoms that lie furthest from the defect. The atoms described are any hydroxyl's O, the nearest metal to any H on metal and, where electrons are trapped, the nearby metal or pair of metals whose spheres gain most s electrons in r²SCAN. Beside an H, those must also match the metals that hold the electrons in our DFT code. If that leaves no O or no metal, the most changed one is added, which is that within 4 Å whose 1s level the defect moves most, up or down. In, Ga and Zn count as bonded to O within 2.65, 2.35 and 2.5 Å, and to H within 2.45, 2.2 and 2.25, and H to O within 1.3. An initial-state shift can have the wrong sign beside a defect: in our first 450 or so defects, r²SCAN's hole added 0.4 to 1.0 eV at a hydroxyl, and took 0.3 to 1.0 eV from a metal with trapped electrons, 0.2 ± 0.1 from a hydride's metal and 0.1 ± 0.2 from an O beside a vacancy. Beside a charged defect that was alone, with no free carriers, the shifts would be roughly 0.2 eV higher for each positive charge and lower for each negative one, which can be 100% of them, and that isn't added. The few drawn atoms leave the zero of the shifts with a hole unsure by about 0.04 eV, or 8% of a shift of 0.5 eV. In five defects' cells, a cutoff of 600 eV or four k-points moved r²SCAN's shifts by at most 0.01 eV, or 2% of their mean size. Between gases, such shifts were within about 5% of those of PySCF with all electrons, though each metal had only two or three gases. No larger cell was tried, and no second code has repeated a film. Against hydroxyls' measured O 1s shifts in eight crystalline hydroxides and oxyhydroxides, r²SCAN's were 14% (0.16 eV) off on average, mostly too small, which passes our bar of 25%. LAK's and HSE06's were 12% off. In amorphous InGaZnO₄, ZnGa₂O₄ and ZnAl₂O₄, seven separations of O 1s from a metal's line, less the same in that metal's own oxide, were 92% (0.23 eV) off in r²SCAN, which misses that bar, though the sources themselves scatter by 0.1 to 0.3 eV. The shifts of metal–metal bonds in GaSe and InSe had the right sign and were 33% too small, but are too few for a test. No shift at a vacancy or a hydride was checked. Sites with no such form, which can be most of them, give no value. Two sites that lead to one form count once, and a quantity is over those that have it in all its methods. The methods share their atoms, so they can agree on a difference that is only the sample's scatter."], "members": [{"member": "cooled at 3 K/ps", "note": "Over 15 values, with a standard error of about 0.07. In 6, the form leaves a lasting rearrangement of the film. In 2, the form lies over another that a wider search found at its site.", "r²SCAN": 0.31, "LAK": 0.32, "HSE06": 0.34}, {"member": "cooled at 10 K/ps", "note": "Over 24 values, with a standard error of about 0.05. In 5, the form leaves a lasting rearrangement of the film. In 3, the form lies over another that a wider search found at its site.", "r²SCAN": 0.41, "LAK": 0.41, "HSE06": 0.46}, {"member": "cooled at 270 K/ps", "note": "Over 14 values, with a standard error of about 0.07. In 4, the form leaves a lasting rearrangement of the film. In 3, the form relaxes to another structure in HSE06. In 1, the form lies over another that a wider search found at its site.", "r²SCAN": 0.42, "LAK": 0.41, "HSE06": 0.45}], "agreement": {"margin": 0.1, "all methods": {"on_each_member's_sign": {"agree": 3, "disagree": 0}, "on_each_pair's_order": {"agree": 0, "disagree": 0, "too_close_to_tell": 3}}, "LAK against r²SCAN": {"on_each_member's_sign": {"agree": 3, "disagree": 0}, "on_each_pair's_order": {"agree": 0, "disagree": 0, "too_close_to_tell": 3}, "mean_difference": 0.0, "mean_absolute_difference_as_percent_of_the_mean_size": 1.8, "mean_absolute_difference_in_changes_between_members_as_percent_of_their_mean_size": null}, "HSE06 against r²SCAN": {"on_each_member's_sign": {"agree": 3, "disagree": 0}, "on_each_pair's_order": {"agree": 1, "disagree": 0, "too_close_to_tell": 2}, "mean_difference": 0.0367, "mean_absolute_difference_as_percent_of_the_mean_size": 9.6, "mean_absolute_difference_in_changes_between_members_as_percent_of_their_mean_size": null}}}, {"quantity": "the mean over a film of the O 1s shift of the most changed O within 4 Å at charge +2, with the hole, in eV", "methods_and_checks": ["Plane-wave PAW DFT in VASP 6.6.1, with the potentials In_d, Ga_d_GW, Zn, O and H, at 450 eV, in a periodic amorphous cell of about 72 metal atoms, made self-consistent at the one k-point (¼, ¼, ¼). Each run begins with a rough one in PBEsol, which in a charged cell gives a BRMIX warning, as it starts from neutral atoms. Every run is a single point at a structure that r²SCAN relaxed in our DFT code, in a cell that a learned potential had quenched. A defect's structure is a minimum from a search about one site. It needn't be the lowest there, nor its charge the stable one. The cell has one defect for about 100 O, and a uniform background cancels any charge. Its O are matched to the perfect film's by the least movement, which also names any vacant site, and a distance from the defect is from the nearest of that site and its H. r²SCAN and LAK are meta-GGAs, and HSE06 is a screened hybrid. A shift is a core electron's binding energy, as XPS sees it, less its element's mean in the perfect cell. An initial-state shift has no hole, and is that of the depth of r²SCAN's 1s level, for the metals too. A shift with the hole comes from the cost in total energy of taking an electron from one atom's O 1s, In 3d, Ga 2p or Zn 2p shell and out of the cell, while the valence electrons relax, without spin, and the atoms and the other core electrons are held. That cost less the 1s level's depth is set against its mean over eight O, or two atoms of that metal, drawn at random from the perfect cell, and the difference is added to the initial-state shift. A defect's cell is aligned with the perfect one on the levels of the half of the atoms that lie furthest from the defect. The atoms described are any hydroxyl's O, the nearest metal to any H on metal and, where electrons are trapped, the nearby metal or pair of metals whose spheres gain most s electrons in r²SCAN. Beside an H, those must also match the metals that hold the electrons in our DFT code. If that leaves no O or no metal, the most changed one is added, which is that within 4 Å whose 1s level the defect moves most, up or down. In, Ga and Zn count as bonded to O within 2.65, 2.35 and 2.5 Å, and to H within 2.45, 2.2 and 2.25, and H to O within 1.3. An initial-state shift can have the wrong sign beside a defect: in our first 450 or so defects, r²SCAN's hole added 0.4 to 1.0 eV at a hydroxyl, and took 0.3 to 1.0 eV from a metal with trapped electrons, 0.2 ± 0.1 from a hydride's metal and 0.1 ± 0.2 from an O beside a vacancy. Beside a charged defect that was alone, with no free carriers, the shifts would be roughly 0.2 eV higher for each positive charge and lower for each negative one, which can be 100% of them, and that isn't added. The few drawn atoms leave the zero of the shifts with a hole unsure by about 0.04 eV, or 8% of a shift of 0.5 eV. In five defects' cells, a cutoff of 600 eV or four k-points moved r²SCAN's shifts by at most 0.01 eV, or 2% of their mean size. Between gases, such shifts were within about 5% of those of PySCF with all electrons, though each metal had only two or three gases. No larger cell was tried, and no second code has repeated a film. Against hydroxyls' measured O 1s shifts in eight crystalline hydroxides and oxyhydroxides, r²SCAN's were 14% (0.16 eV) off on average, mostly too small, which passes our bar of 25%. LAK's and HSE06's were 12% off. In amorphous InGaZnO₄, ZnGa₂O₄ and ZnAl₂O₄, seven separations of O 1s from a metal's line, less the same in that metal's own oxide, were 92% (0.23 eV) off in r²SCAN, which misses that bar, though the sources themselves scatter by 0.1 to 0.3 eV. The shifts of metal–metal bonds in GaSe and InSe had the right sign and were 33% too small, but are too few for a test. No shift at a vacancy or a hydride was checked. Sites with no such form, which can be most of them, give no value. Two sites that lead to one form count once, and a quantity is over those that have it in all its methods. The methods share their atoms, so they can agree on a difference that is only the sample's scatter."], "members": [{"member": "cooled at 3 K/ps", "note": "Over 38 values, with a standard error of about 0.06. In 16, the form leaves a lasting rearrangement of the film. In 14, the form lies over another that a wider search found at its site. In 1, the form relaxes to another structure in HSE06.", "r²SCAN": 0.32, "LAK": 0.33, "HSE06": 0.34}, {"member": "cooled at 10 K/ps", "note": "Over 71 values, with a standard error of about 0.05. In 12, the form lies over another that a wider search found at its site. In 19, the form leaves a lasting rearrangement of the film.", "r²SCAN": 0.36, "LAK": 0.37, "HSE06": 0.38}, {"member": "cooled at 270 K/ps", "note": "Over 34 values, with a standard error of about 0.10. In 15, the form leaves a lasting rearrangement of the film. In 3, the form relaxes to another structure in HSE06. In 4, the form lies over another that a wider search found at its site.", "r²SCAN": 0.59, "LAK": 0.6, "HSE06": 0.62}], "agreement": {"margin": 0.14, "all methods": {"on_each_member's_sign": {"agree": 3, "disagree": 0}, "on_each_pair's_order": {"agree": 2, "disagree": 0, "too_close_to_tell": 1}}, "LAK against r²SCAN": {"on_each_member's_sign": {"agree": 3, "disagree": 0}, "on_each_pair's_order": {"agree": 2, "disagree": 0, "too_close_to_tell": 1}, "mean_difference": 0.01, "mean_absolute_difference_as_percent_of_the_mean_size": 2.4, "mean_absolute_difference_in_changes_between_members_as_percent_of_their_mean_size": 0.0}, "HSE06 against r²SCAN": {"on_each_member's_sign": {"agree": 3, "disagree": 0}, "on_each_pair's_order": {"agree": 2, "disagree": 0, "too_close_to_tell": 1}, "mean_difference": 0.0233, "mean_absolute_difference_as_percent_of_the_mean_size": 5.5, "mean_absolute_difference_in_changes_between_members_as_percent_of_their_mean_size": 3.7}}}, {"quantity": "the mean over a film of the O 1s shift of the most changed O within 4 Å at charge 0, with the hole, in eV", "methods_and_checks": ["Plane-wave PAW DFT in VASP 6.6.1, with the potentials In_d, Ga_d_GW, Zn, O and H, at 450 eV, in a periodic amorphous cell of about 72 metal atoms, made self-consistent at the one k-point (¼, ¼, ¼). Each run begins with a rough one in PBEsol, which in a charged cell gives a BRMIX warning, as it starts from neutral atoms. Every run is a single point at a structure that r²SCAN relaxed in our DFT code, in a cell that a learned potential had quenched. A defect's structure is a minimum from a search about one site. It needn't be the lowest there, nor its charge the stable one. The cell has one defect for about 100 O, and a uniform background cancels any charge. Its O are matched to the perfect film's by the least movement, which also names any vacant site, and a distance from the defect is from the nearest of that site and its H. r²SCAN and LAK are meta-GGAs, and HSE06 is a screened hybrid. A shift is a core electron's binding energy, as XPS sees it, less its element's mean in the perfect cell. An initial-state shift has no hole, and is that of the depth of r²SCAN's 1s level, for the metals too. A shift with the hole comes from the cost in total energy of taking an electron from one atom's O 1s, In 3d, Ga 2p or Zn 2p shell and out of the cell, while the valence electrons relax, without spin, and the atoms and the other core electrons are held. That cost less the 1s level's depth is set against its mean over eight O, or two atoms of that metal, drawn at random from the perfect cell, and the difference is added to the initial-state shift. A defect's cell is aligned with the perfect one on the levels of the half of the atoms that lie furthest from the defect. The atoms described are any hydroxyl's O, the nearest metal to any H on metal and, where electrons are trapped, the nearby metal or pair of metals whose spheres gain most s electrons in r²SCAN. Beside an H, those must also match the metals that hold the electrons in our DFT code. If that leaves no O or no metal, the most changed one is added, which is that within 4 Å whose 1s level the defect moves most, up or down. In, Ga and Zn count as bonded to O within 2.65, 2.35 and 2.5 Å, and to H within 2.45, 2.2 and 2.25, and H to O within 1.3. An initial-state shift can have the wrong sign beside a defect: in our first 450 or so defects, r²SCAN's hole added 0.4 to 1.0 eV at a hydroxyl, and took 0.3 to 1.0 eV from a metal with trapped electrons, 0.2 ± 0.1 from a hydride's metal and 0.1 ± 0.2 from an O beside a vacancy. Beside a charged defect that was alone, with no free carriers, the shifts would be roughly 0.2 eV higher for each positive charge and lower for each negative one, which can be 100% of them, and that isn't added. The few drawn atoms leave the zero of the shifts with a hole unsure by about 0.04 eV, or 8% of a shift of 0.5 eV. In five defects' cells, a cutoff of 600 eV or four k-points moved r²SCAN's shifts by at most 0.01 eV, or 2% of their mean size. Between gases, such shifts were within about 5% of those of PySCF with all electrons, though each metal had only two or three gases. No larger cell was tried, and no second code has repeated a film. Against hydroxyls' measured O 1s shifts in eight crystalline hydroxides and oxyhydroxides, r²SCAN's were 14% (0.16 eV) off on average, mostly too small, which passes our bar of 25%. LAK's and HSE06's were 12% off. In amorphous InGaZnO₄, ZnGa₂O₄ and ZnAl₂O₄, seven separations of O 1s from a metal's line, less the same in that metal's own oxide, were 92% (0.23 eV) off in r²SCAN, which misses that bar, though the sources themselves scatter by 0.1 to 0.3 eV. The shifts of metal–metal bonds in GaSe and InSe had the right sign and were 33% too small, but are too few for a test. No shift at a vacancy or a hydride was checked. Sites with no such form, which can be most of them, give no value. Two sites that lead to one form count once, and a quantity is over those that have it in all its methods. The methods share their atoms, so they can agree on a difference that is only the sample's scatter."], "members": [{"member": "cooled at 3 K/ps", "note": "Over 31 values, with a standard error of about 0.08. In 3, the form leaves a lasting rearrangement of the film. In 2, the form is shallow in r²SCAN, and may ionise in a larger cell.", "r²SCAN": -0.06, "LAK": -0.07, "HSE06": -0.07}, {"member": "cooled at 10 K/ps", "note": "Over 64 values, with a standard error of about 0.06. In 6, the form is shallow in r²SCAN, and may ionise in a larger cell. In 7, the form leaves a lasting rearrangement of the film.", "r²SCAN": -0.07, "LAK": -0.08, "HSE06": -0.09}, {"member": "cooled at 270 K/ps", "note": "Over 32 values, with a standard error of about 0.08. In 8, the form leaves a lasting rearrangement of the film. In 5, the form relaxes to another structure in HSE06. In 1, the form is shallow in r²SCAN, and may ionise in a larger cell.", "r²SCAN": -0.06, "LAK": -0.08, "HSE06": -0.08}], "agreement": {"margin": 0.11, "all methods": {"on_each_member's_sign": {"agree": 0, "disagree": 0, "too_close_to_tell": 3}, "on_each_pair's_order": {"agree": 0, "disagree": 0, "too_close_to_tell": 3}}, "LAK against r²SCAN": {"on_each_member's_sign": {"agree": 0, "disagree": 0, "too_close_to_tell": 3}, "on_each_pair's_order": {"agree": 0, "disagree": 0, "too_close_to_tell": 3}, "mean_difference": -0.0133, "mean_absolute_difference_as_percent_of_the_mean_size": null, "mean_absolute_difference_in_changes_between_members_as_percent_of_their_mean_size": null}, "HSE06 against r²SCAN": {"on_each_member's_sign": {"agree": 0, "disagree": 0, "too_close_to_tell": 3}, "on_each_pair's_order": {"agree": 0, "disagree": 0, "too_close_to_tell": 3}, "mean_difference": -0.0167, "mean_absolute_difference_as_percent_of_the_mean_size": null, "mean_absolute_difference_in_changes_between_members_as_percent_of_their_mean_size": null}}}, {"quantity": "the mean over a film of the Zn 2p shift of a metal with a share of the trapped electrons at charge 0, with the hole, in eV", "methods_and_checks": ["Plane-wave PAW DFT in VASP 6.6.1, with the potentials In_d, Ga_d_GW, Zn, O and H, at 450 eV, in a periodic amorphous cell of about 72 metal atoms, made self-consistent at the one k-point (¼, ¼, ¼). Each run begins with a rough one in PBEsol, which in a charged cell gives a BRMIX warning, as it starts from neutral atoms. Every run is a single point at a structure that r²SCAN relaxed in our DFT code, in a cell that a learned potential had quenched. A defect's structure is a minimum from a search about one site. It needn't be the lowest there, nor its charge the stable one. The cell has one defect for about 100 O, and a uniform background cancels any charge. Its O are matched to the perfect film's by the least movement, which also names any vacant site, and a distance from the defect is from the nearest of that site and its H. r²SCAN and LAK are meta-GGAs, and HSE06 is a screened hybrid. A shift is a core electron's binding energy, as XPS sees it, less its element's mean in the perfect cell. An initial-state shift has no hole, and is that of the depth of r²SCAN's 1s level, for the metals too. A shift with the hole comes from the cost in total energy of taking an electron from one atom's O 1s, In 3d, Ga 2p or Zn 2p shell and out of the cell, while the valence electrons relax, without spin, and the atoms and the other core electrons are held. That cost less the 1s level's depth is set against its mean over eight O, or two atoms of that metal, drawn at random from the perfect cell, and the difference is added to the initial-state shift. A defect's cell is aligned with the perfect one on the levels of the half of the atoms that lie furthest from the defect. The atoms described are any hydroxyl's O, the nearest metal to any H on metal and, where electrons are trapped, the nearby metal or pair of metals whose spheres gain most s electrons in r²SCAN. Beside an H, those must also match the metals that hold the electrons in our DFT code. If that leaves no O or no metal, the most changed one is added, which is that within 4 Å whose 1s level the defect moves most, up or down. In, Ga and Zn count as bonded to O within 2.65, 2.35 and 2.5 Å, and to H within 2.45, 2.2 and 2.25, and H to O within 1.3. An initial-state shift can have the wrong sign beside a defect: in our first 450 or so defects, r²SCAN's hole added 0.4 to 1.0 eV at a hydroxyl, and took 0.3 to 1.0 eV from a metal with trapped electrons, 0.2 ± 0.1 from a hydride's metal and 0.1 ± 0.2 from an O beside a vacancy. Beside a charged defect that was alone, with no free carriers, the shifts would be roughly 0.2 eV higher for each positive charge and lower for each negative one, which can be 100% of them, and that isn't added. The few drawn atoms leave the zero of the shifts with a hole unsure by about 0.04 eV, or 8% of a shift of 0.5 eV. In five defects' cells, a cutoff of 600 eV or four k-points moved r²SCAN's shifts by at most 0.01 eV, or 2% of their mean size. Between gases, such shifts were within about 5% of those of PySCF with all electrons, though each metal had only two or three gases. No larger cell was tried, and no second code has repeated a film. Against hydroxyls' measured O 1s shifts in eight crystalline hydroxides and oxyhydroxides, r²SCAN's were 14% (0.16 eV) off on average, mostly too small, which passes our bar of 25%. LAK's and HSE06's were 12% off. In amorphous InGaZnO₄, ZnGa₂O₄ and ZnAl₂O₄, seven separations of O 1s from a metal's line, less the same in that metal's own oxide, were 92% (0.23 eV) off in r²SCAN, which misses that bar, though the sources themselves scatter by 0.1 to 0.3 eV. The shifts of metal–metal bonds in GaSe and InSe had the right sign and were 33% too small, but are too few for a test. No shift at a vacancy or a hydride was checked. Sites with no such form, which can be most of them, give no value. Two sites that lead to one form count once, and a quantity is over those that have it in all its methods. The methods share their atoms, so they can agree on a difference that is only the sample's scatter."], "members": [{"member": "cooled at 3 K/ps", "note": "Over 11 values, with a standard error of about 0.08. In 2, the form leaves a lasting rearrangement of the film. In 1, the form is shallow in r²SCAN, and may ionise in a larger cell.", "r²SCAN": -0.06, "LAK": -0.11, "HSE06": -0.11}, {"member": "cooled at 10 K/ps", "note": "Over 22 values, with a standard error of about 0.07. In 2, the form is shallow in r²SCAN, and may ionise in a larger cell. In 6, the form leaves a lasting rearrangement of the film.", "r²SCAN": -0.02, "LAK": -0.05, "HSE06": -0.07}, {"member": "cooled at 270 K/ps", "note": "Over 11 values, with a standard error of about 0.13. In 3, the form leaves a lasting rearrangement of the film. In 2, the form relaxes to another structure in HSE06.", "r²SCAN": 0.18, "LAK": 0.16, "HSE06": 0.13}], "agreement": {"margin": 0.18, "all methods": {"on_each_member's_sign": {"agree": 0, "disagree": 0, "too_close_to_tell": 3}, "on_each_pair's_order": {"agree": 2, "disagree": 0, "too_close_to_tell": 1}}, "LAK against r²SCAN": {"on_each_member's_sign": {"agree": 0, "disagree": 0, "too_close_to_tell": 3}, "on_each_pair's_order": {"agree": 2, "disagree": 0, "too_close_to_tell": 1}, "mean_difference": -0.0333, "mean_absolute_difference_as_percent_of_the_mean_size": null, "mean_absolute_difference_in_changes_between_members_as_percent_of_their_mean_size": null}, "HSE06 against r²SCAN": {"on_each_member's_sign": {"agree": 0, "disagree": 0, "too_close_to_tell": 3}, "on_each_pair's_order": {"agree": 2, "disagree": 0, "too_close_to_tell": 1}, "mean_difference": -0.05, "mean_absolute_difference_as_percent_of_the_mean_size": null, "mean_absolute_difference_in_changes_between_members_as_percent_of_their_mean_size": null}}}, {"quantity": "the mean over a film of the Zn 2p shift of the most changed metal within 4 Å at charge +2, with the hole, in eV", "methods_and_checks": ["Plane-wave PAW DFT in VASP 6.6.1, with the potentials In_d, Ga_d_GW, Zn, O and H, at 450 eV, in a periodic amorphous cell of about 72 metal atoms, made self-consistent at the one k-point (¼, ¼, ¼). Each run begins with a rough one in PBEsol, which in a charged cell gives a BRMIX warning, as it starts from neutral atoms. Every run is a single point at a structure that r²SCAN relaxed in our DFT code, in a cell that a learned potential had quenched. A defect's structure is a minimum from a search about one site. It needn't be the lowest there, nor its charge the stable one. The cell has one defect for about 100 O, and a uniform background cancels any charge. Its O are matched to the perfect film's by the least movement, which also names any vacant site, and a distance from the defect is from the nearest of that site and its H. r²SCAN and LAK are meta-GGAs, and HSE06 is a screened hybrid. A shift is a core electron's binding energy, as XPS sees it, less its element's mean in the perfect cell. An initial-state shift has no hole, and is that of the depth of r²SCAN's 1s level, for the metals too. A shift with the hole comes from the cost in total energy of taking an electron from one atom's O 1s, In 3d, Ga 2p or Zn 2p shell and out of the cell, while the valence electrons relax, without spin, and the atoms and the other core electrons are held. That cost less the 1s level's depth is set against its mean over eight O, or two atoms of that metal, drawn at random from the perfect cell, and the difference is added to the initial-state shift. A defect's cell is aligned with the perfect one on the levels of the half of the atoms that lie furthest from the defect. The atoms described are any hydroxyl's O, the nearest metal to any H on metal and, where electrons are trapped, the nearby metal or pair of metals whose spheres gain most s electrons in r²SCAN. Beside an H, those must also match the metals that hold the electrons in our DFT code. If that leaves no O or no metal, the most changed one is added, which is that within 4 Å whose 1s level the defect moves most, up or down. In, Ga and Zn count as bonded to O within 2.65, 2.35 and 2.5 Å, and to H within 2.45, 2.2 and 2.25, and H to O within 1.3. An initial-state shift can have the wrong sign beside a defect: in our first 450 or so defects, r²SCAN's hole added 0.4 to 1.0 eV at a hydroxyl, and took 0.3 to 1.0 eV from a metal with trapped electrons, 0.2 ± 0.1 from a hydride's metal and 0.1 ± 0.2 from an O beside a vacancy. Beside a charged defect that was alone, with no free carriers, the shifts would be roughly 0.2 eV higher for each positive charge and lower for each negative one, which can be 100% of them, and that isn't added. The few drawn atoms leave the zero of the shifts with a hole unsure by about 0.04 eV, or 8% of a shift of 0.5 eV. In five defects' cells, a cutoff of 600 eV or four k-points moved r²SCAN's shifts by at most 0.01 eV, or 2% of their mean size. Between gases, such shifts were within about 5% of those of PySCF with all electrons, though each metal had only two or three gases. No larger cell was tried, and no second code has repeated a film. Against hydroxyls' measured O 1s shifts in eight crystalline hydroxides and oxyhydroxides, r²SCAN's were 14% (0.16 eV) off on average, mostly too small, which passes our bar of 25%. LAK's and HSE06's were 12% off. In amorphous InGaZnO₄, ZnGa₂O₄ and ZnAl₂O₄, seven separations of O 1s from a metal's line, less the same in that metal's own oxide, were 92% (0.23 eV) off in r²SCAN, which misses that bar, though the sources themselves scatter by 0.1 to 0.3 eV. The shifts of metal–metal bonds in GaSe and InSe had the right sign and were 33% too small, but are too few for a test. No shift at a vacancy or a hydride was checked. Sites with no such form, which can be most of them, give no value. Two sites that lead to one form count once, and a quantity is over those that have it in all its methods. The methods share their atoms, so they can agree on a difference that is only the sample's scatter."], "members": [{"member": "cooled at 3 K/ps", "note": "Over 12 values, with a standard error of about 0.09. In 5, the form lies over another that a wider search found at its site. In 3, the form leaves a lasting rearrangement of the film.", "r²SCAN": 0.69, "LAK": 0.7, "HSE06": 0.73}, {"member": "cooled at 10 K/ps", "note": "Over 36 values, with a standard error of about 0.07. In 8, the form lies over another that a wider search found at its site. In 9, the form leaves a lasting rearrangement of the film.", "r²SCAN": 0.5, "LAK": 0.51, "HSE06": 0.55}, {"member": "cooled at 270 K/ps", "note": "Over 12 values, with a standard error of about 0.11. In 6, the form leaves a lasting rearrangement of the film. In 2, the form lies over another that a wider search found at its site.", "r²SCAN": 0.52, "LAK": 0.53, "HSE06": 0.55}], "agreement": {"margin": 0.15, "all methods": {"on_each_member's_sign": {"agree": 3, "disagree": 0}, "on_each_pair's_order": {"agree": 2, "disagree": 0, "too_close_to_tell": 1}}, "LAK against r²SCAN": {"on_each_member's_sign": {"agree": 3, "disagree": 0}, "on_each_pair's_order": {"agree": 2, "disagree": 0, "too_close_to_tell": 1}, "mean_difference": 0.01, "mean_absolute_difference_as_percent_of_the_mean_size": 1.8, "mean_absolute_difference_in_changes_between_members_as_percent_of_their_mean_size": null}, "HSE06 against r²SCAN": {"on_each_member's_sign": {"agree": 3, "disagree": 0}, "on_each_pair's_order": {"agree": 2, "disagree": 0, "too_close_to_tell": 1}, "mean_difference": 0.04, "mean_absolute_difference_as_percent_of_the_mean_size": 7.0, "mean_absolute_difference_in_changes_between_members_as_percent_of_their_mean_size": null}}}, {"quantity": "the mean over a film of the change from the perfect film in the mean initial-state shift of the O within 4 Å of the defect at charge +2, in eV", "methods_and_checks": ["Plane-wave PAW DFT in VASP 6.6.1, with the potentials In_d, Ga_d_GW, Zn, O and H, at 450 eV, in a periodic amorphous cell of about 72 metal atoms, made self-consistent at the one k-point (¼, ¼, ¼). Each run begins with a rough one in PBEsol, which in a charged cell gives a BRMIX warning, as it starts from neutral atoms. Every run is a single point at a structure that r²SCAN relaxed in our DFT code, in a cell that a learned potential had quenched. A defect's structure is a minimum from a search about one site. It needn't be the lowest there, nor its charge the stable one. The cell has one defect for about 100 O, and a uniform background cancels any charge. Its O are matched to the perfect film's by the least movement, which also names any vacant site, and a distance from the defect is from the nearest of that site and its H. r²SCAN and LAK are meta-GGAs, and HSE06 is a screened hybrid. A shift is a core electron's binding energy, as XPS sees it, less its element's mean in the perfect cell. An initial-state shift has no hole, and is that of the depth of r²SCAN's 1s level, for the metals too. A shift with the hole comes from the cost in total energy of taking an electron from one atom's O 1s, In 3d, Ga 2p or Zn 2p shell and out of the cell, while the valence electrons relax, without spin, and the atoms and the other core electrons are held. That cost less the 1s level's depth is set against its mean over eight O, or two atoms of that metal, drawn at random from the perfect cell, and the difference is added to the initial-state shift. A defect's cell is aligned with the perfect one on the levels of the half of the atoms that lie furthest from the defect. The atoms described are any hydroxyl's O, the nearest metal to any H on metal and, where electrons are trapped, the nearby metal or pair of metals whose spheres gain most s electrons in r²SCAN. Beside an H, those must also match the metals that hold the electrons in our DFT code. If that leaves no O or no metal, the most changed one is added, which is that within 4 Å whose 1s level the defect moves most, up or down. In, Ga and Zn count as bonded to O within 2.65, 2.35 and 2.5 Å, and to H within 2.45, 2.2 and 2.25, and H to O within 1.3. An initial-state shift can have the wrong sign beside a defect: in our first 450 or so defects, r²SCAN's hole added 0.4 to 1.0 eV at a hydroxyl, and took 0.3 to 1.0 eV from a metal with trapped electrons, 0.2 ± 0.1 from a hydride's metal and 0.1 ± 0.2 from an O beside a vacancy. Beside a charged defect that was alone, with no free carriers, the shifts would be roughly 0.2 eV higher for each positive charge and lower for each negative one, which can be 100% of them, and that isn't added. The few drawn atoms leave the zero of the shifts with a hole unsure by about 0.04 eV, or 8% of a shift of 0.5 eV. In five defects' cells, a cutoff of 600 eV or four k-points moved r²SCAN's shifts by at most 0.01 eV, or 2% of their mean size. Between gases, such shifts were within about 5% of those of PySCF with all electrons, though each metal had only two or three gases. No larger cell was tried, and no second code has repeated a film. Against hydroxyls' measured O 1s shifts in eight crystalline hydroxides and oxyhydroxides, r²SCAN's were 14% (0.16 eV) off on average, mostly too small, which passes our bar of 25%. LAK's and HSE06's were 12% off. In amorphous InGaZnO₄, ZnGa₂O₄ and ZnAl₂O₄, seven separations of O 1s from a metal's line, less the same in that metal's own oxide, were 92% (0.23 eV) off in r²SCAN, which misses that bar, though the sources themselves scatter by 0.1 to 0.3 eV. The shifts of metal–metal bonds in GaSe and InSe had the right sign and were 33% too small, but are too few for a test. No shift at a vacancy or a hydride was checked. Sites with no such form, which can be most of them, give no value. Two sites that lead to one form count once, and a quantity is over those that have it in all its methods. The methods share their atoms, so they can agree on a difference that is only the sample's scatter."], "members": [{"member": "cooled at 3 K/ps", "note": "Over 38 values, with a standard error of about 0.02. In 16, the form leaves a lasting rearrangement of the film. In 14, the form lies over another that a wider search found at its site. In 1, the form relaxes to another structure in HSE06.", "r²SCAN": 0.19}, {"member": "cooled at 10 K/ps", "note": "Over 71 values, with a standard error of about 0.02. In 12, the form lies over another that a wider search found at its site. In 19, the form leaves a lasting rearrangement of the film.", "r²SCAN": 0.19}, {"member": "cooled at 270 K/ps", "note": "Over 34 values, with a standard error of about 0.03. In 15, the form leaves a lasting rearrangement of the film. In 3, the form relaxes to another structure in HSE06. In 4, the form lies over another that a wider search found at its site.", "r²SCAN": 0.19}]}, {"quantity": "the mean over a film of the change from the perfect film in the mean initial-state shift of the O within 4 Å of the defect at charge 0, in eV", "methods_and_checks": ["Plane-wave PAW DFT in VASP 6.6.1, with the potentials In_d, Ga_d_GW, Zn, O and H, at 450 eV, in a periodic amorphous cell of about 72 metal atoms, made self-consistent at the one k-point (¼, ¼, ¼). Each run begins with a rough one in PBEsol, which in a charged cell gives a BRMIX warning, as it starts from neutral atoms. Every run is a single point at a structure that r²SCAN relaxed in our DFT code, in a cell that a learned potential had quenched. A defect's structure is a minimum from a search about one site. It needn't be the lowest there, nor its charge the stable one. The cell has one defect for about 100 O, and a uniform background cancels any charge. Its O are matched to the perfect film's by the least movement, which also names any vacant site, and a distance from the defect is from the nearest of that site and its H. r²SCAN and LAK are meta-GGAs, and HSE06 is a screened hybrid. A shift is a core electron's binding energy, as XPS sees it, less its element's mean in the perfect cell. An initial-state shift has no hole, and is that of the depth of r²SCAN's 1s level, for the metals too. A shift with the hole comes from the cost in total energy of taking an electron from one atom's O 1s, In 3d, Ga 2p or Zn 2p shell and out of the cell, while the valence electrons relax, without spin, and the atoms and the other core electrons are held. That cost less the 1s level's depth is set against its mean over eight O, or two atoms of that metal, drawn at random from the perfect cell, and the difference is added to the initial-state shift. A defect's cell is aligned with the perfect one on the levels of the half of the atoms that lie furthest from the defect. The atoms described are any hydroxyl's O, the nearest metal to any H on metal and, where electrons are trapped, the nearby metal or pair of metals whose spheres gain most s electrons in r²SCAN. Beside an H, those must also match the metals that hold the electrons in our DFT code. If that leaves no O or no metal, the most changed one is added, which is that within 4 Å whose 1s level the defect moves most, up or down. In, Ga and Zn count as bonded to O within 2.65, 2.35 and 2.5 Å, and to H within 2.45, 2.2 and 2.25, and H to O within 1.3. An initial-state shift can have the wrong sign beside a defect: in our first 450 or so defects, r²SCAN's hole added 0.4 to 1.0 eV at a hydroxyl, and took 0.3 to 1.0 eV from a metal with trapped electrons, 0.2 ± 0.1 from a hydride's metal and 0.1 ± 0.2 from an O beside a vacancy. Beside a charged defect that was alone, with no free carriers, the shifts would be roughly 0.2 eV higher for each positive charge and lower for each negative one, which can be 100% of them, and that isn't added. The few drawn atoms leave the zero of the shifts with a hole unsure by about 0.04 eV, or 8% of a shift of 0.5 eV. In five defects' cells, a cutoff of 600 eV or four k-points moved r²SCAN's shifts by at most 0.01 eV, or 2% of their mean size. Between gases, such shifts were within about 5% of those of PySCF with all electrons, though each metal had only two or three gases. No larger cell was tried, and no second code has repeated a film. Against hydroxyls' measured O 1s shifts in eight crystalline hydroxides and oxyhydroxides, r²SCAN's were 14% (0.16 eV) off on average, mostly too small, which passes our bar of 25%. LAK's and HSE06's were 12% off. In amorphous InGaZnO₄, ZnGa₂O₄ and ZnAl₂O₄, seven separations of O 1s from a metal's line, less the same in that metal's own oxide, were 92% (0.23 eV) off in r²SCAN, which misses that bar, though the sources themselves scatter by 0.1 to 0.3 eV. The shifts of metal–metal bonds in GaSe and InSe had the right sign and were 33% too small, but are too few for a test. No shift at a vacancy or a hydride was checked. Sites with no such form, which can be most of them, give no value. Two sites that lead to one form count once, and a quantity is over those that have it in all its methods. The methods share their atoms, so they can agree on a difference that is only the sample's scatter."], "members": [{"member": "cooled at 3 K/ps", "note": "Over 31 values, with a standard error of about 0.01. In 3, the form leaves a lasting rearrangement of the film. In 2, the form is shallow in r²SCAN, and may ionise in a larger cell.", "r²SCAN": 0.0}, {"member": "cooled at 10 K/ps", "note": "Over 64 values, with a standard error of about 0.010. In 6, the form is shallow in r²SCAN, and may ionise in a larger cell. In 7, the form leaves a lasting rearrangement of the film.", "r²SCAN": 0.03}, {"member": "cooled at 270 K/ps", "note": "Over 32 values, with a standard error of about 0.02. In 8, the form leaves a lasting rearrangement of the film. In 5, the form relaxes to another structure in HSE06. In 1, the form is shallow in r²SCAN, and may ionise in a larger cell.", "r²SCAN": 0.02}]}, {"quantity": "the mean over a film of the change from the perfect film in the number of the cell's O with an initial-state shift of over +0.8 eV at charge +2", "methods_and_checks": ["Plane-wave PAW DFT in VASP 6.6.1, with the potentials In_d, Ga_d_GW, Zn, O and H, at 450 eV, in a periodic amorphous cell of about 72 metal atoms, made self-consistent at the one k-point (¼, ¼, ¼). Each run begins with a rough one in PBEsol, which in a charged cell gives a BRMIX warning, as it starts from neutral atoms. Every run is a single point at a structure that r²SCAN relaxed in our DFT code, in a cell that a learned potential had quenched. A defect's structure is a minimum from a search about one site. It needn't be the lowest there, nor its charge the stable one. The cell has one defect for about 100 O, and a uniform background cancels any charge. Its O are matched to the perfect film's by the least movement, which also names any vacant site, and a distance from the defect is from the nearest of that site and its H. r²SCAN and LAK are meta-GGAs, and HSE06 is a screened hybrid. A shift is a core electron's binding energy, as XPS sees it, less its element's mean in the perfect cell. An initial-state shift has no hole, and is that of the depth of r²SCAN's 1s level, for the metals too. A shift with the hole comes from the cost in total energy of taking an electron from one atom's O 1s, In 3d, Ga 2p or Zn 2p shell and out of the cell, while the valence electrons relax, without spin, and the atoms and the other core electrons are held. That cost less the 1s level's depth is set against its mean over eight O, or two atoms of that metal, drawn at random from the perfect cell, and the difference is added to the initial-state shift. A defect's cell is aligned with the perfect one on the levels of the half of the atoms that lie furthest from the defect. The atoms described are any hydroxyl's O, the nearest metal to any H on metal and, where electrons are trapped, the nearby metal or pair of metals whose spheres gain most s electrons in r²SCAN. Beside an H, those must also match the metals that hold the electrons in our DFT code. If that leaves no O or no metal, the most changed one is added, which is that within 4 Å whose 1s level the defect moves most, up or down. In, Ga and Zn count as bonded to O within 2.65, 2.35 and 2.5 Å, and to H within 2.45, 2.2 and 2.25, and H to O within 1.3. An initial-state shift can have the wrong sign beside a defect: in our first 450 or so defects, r²SCAN's hole added 0.4 to 1.0 eV at a hydroxyl, and took 0.3 to 1.0 eV from a metal with trapped electrons, 0.2 ± 0.1 from a hydride's metal and 0.1 ± 0.2 from an O beside a vacancy. Beside a charged defect that was alone, with no free carriers, the shifts would be roughly 0.2 eV higher for each positive charge and lower for each negative one, which can be 100% of them, and that isn't added. The few drawn atoms leave the zero of the shifts with a hole unsure by about 0.04 eV, or 8% of a shift of 0.5 eV. In five defects' cells, a cutoff of 600 eV or four k-points moved r²SCAN's shifts by at most 0.01 eV, or 2% of their mean size. Between gases, such shifts were within about 5% of those of PySCF with all electrons, though each metal had only two or three gases. No larger cell was tried, and no second code has repeated a film. Against hydroxyls' measured O 1s shifts in eight crystalline hydroxides and oxyhydroxides, r²SCAN's were 14% (0.16 eV) off on average, mostly too small, which passes our bar of 25%. LAK's and HSE06's were 12% off. In amorphous InGaZnO₄, ZnGa₂O₄ and ZnAl₂O₄, seven separations of O 1s from a metal's line, less the same in that metal's own oxide, were 92% (0.23 eV) off in r²SCAN, which misses that bar, though the sources themselves scatter by 0.1 to 0.3 eV. The shifts of metal–metal bonds in GaSe and InSe had the right sign and were 33% too small, but are too few for a test. No shift at a vacancy or a hydride was checked. Sites with no such form, which can be most of them, give no value. Two sites that lead to one form count once, and a quantity is over those that have it in all its methods. The methods share their atoms, so they can agree on a difference that is only the sample's scatter."], "members": [{"member": "cooled at 3 K/ps", "note": "Over 38 values, with a standard error of about 0.27. In 16, the form leaves a lasting rearrangement of the film. In 14, the form lies over another that a wider search found at its site. In 1, the form relaxes to another structure in HSE06.", "r²SCAN": 1.11}, {"member": "cooled at 10 K/ps", "note": "Over 71 values, with a standard error of about 0.15. In 12, the form lies over another that a wider search found at its site. In 19, the form leaves a lasting rearrangement of the film.", "r²SCAN": 1.42}, {"member": "cooled at 270 K/ps", "note": "Over 34 values, with a standard error of about 0.37. In 15, the form leaves a lasting rearrangement of the film. In 3, the form relaxes to another structure in HSE06. In 4, the form lies over another that a wider search found at its site.", "r²SCAN": 0.94}]}, {"quantity": "the mean over a film of the change from the perfect film in the number of the cell's O with an initial-state shift of over +0.8 eV at charge 0", "methods_and_checks": ["Plane-wave PAW DFT in VASP 6.6.1, with the potentials In_d, Ga_d_GW, Zn, O and H, at 450 eV, in a periodic amorphous cell of about 72 metal atoms, made self-consistent at the one k-point (¼, ¼, ¼). Each run begins with a rough one in PBEsol, which in a charged cell gives a BRMIX warning, as it starts from neutral atoms. Every run is a single point at a structure that r²SCAN relaxed in our DFT code, in a cell that a learned potential had quenched. A defect's structure is a minimum from a search about one site. It needn't be the lowest there, nor its charge the stable one. The cell has one defect for about 100 O, and a uniform background cancels any charge. Its O are matched to the perfect film's by the least movement, which also names any vacant site, and a distance from the defect is from the nearest of that site and its H. r²SCAN and LAK are meta-GGAs, and HSE06 is a screened hybrid. A shift is a core electron's binding energy, as XPS sees it, less its element's mean in the perfect cell. An initial-state shift has no hole, and is that of the depth of r²SCAN's 1s level, for the metals too. A shift with the hole comes from the cost in total energy of taking an electron from one atom's O 1s, In 3d, Ga 2p or Zn 2p shell and out of the cell, while the valence electrons relax, without spin, and the atoms and the other core electrons are held. That cost less the 1s level's depth is set against its mean over eight O, or two atoms of that metal, drawn at random from the perfect cell, and the difference is added to the initial-state shift. A defect's cell is aligned with the perfect one on the levels of the half of the atoms that lie furthest from the defect. The atoms described are any hydroxyl's O, the nearest metal to any H on metal and, where electrons are trapped, the nearby metal or pair of metals whose spheres gain most s electrons in r²SCAN. Beside an H, those must also match the metals that hold the electrons in our DFT code. If that leaves no O or no metal, the most changed one is added, which is that within 4 Å whose 1s level the defect moves most, up or down. In, Ga and Zn count as bonded to O within 2.65, 2.35 and 2.5 Å, and to H within 2.45, 2.2 and 2.25, and H to O within 1.3. An initial-state shift can have the wrong sign beside a defect: in our first 450 or so defects, r²SCAN's hole added 0.4 to 1.0 eV at a hydroxyl, and took 0.3 to 1.0 eV from a metal with trapped electrons, 0.2 ± 0.1 from a hydride's metal and 0.1 ± 0.2 from an O beside a vacancy. Beside a charged defect that was alone, with no free carriers, the shifts would be roughly 0.2 eV higher for each positive charge and lower for each negative one, which can be 100% of them, and that isn't added. The few drawn atoms leave the zero of the shifts with a hole unsure by about 0.04 eV, or 8% of a shift of 0.5 eV. In five defects' cells, a cutoff of 600 eV or four k-points moved r²SCAN's shifts by at most 0.01 eV, or 2% of their mean size. Between gases, such shifts were within about 5% of those of PySCF with all electrons, though each metal had only two or three gases. No larger cell was tried, and no second code has repeated a film. Against hydroxyls' measured O 1s shifts in eight crystalline hydroxides and oxyhydroxides, r²SCAN's were 14% (0.16 eV) off on average, mostly too small, which passes our bar of 25%. LAK's and HSE06's were 12% off. In amorphous InGaZnO₄, ZnGa₂O₄ and ZnAl₂O₄, seven separations of O 1s from a metal's line, less the same in that metal's own oxide, were 92% (0.23 eV) off in r²SCAN, which misses that bar, though the sources themselves scatter by 0.1 to 0.3 eV. The shifts of metal–metal bonds in GaSe and InSe had the right sign and were 33% too small, but are too few for a test. No shift at a vacancy or a hydride was checked. Sites with no such form, which can be most of them, give no value. Two sites that lead to one form count once, and a quantity is over those that have it in all its methods. The methods share their atoms, so they can agree on a difference that is only the sample's scatter."], "members": [{"member": "cooled at 3 K/ps", "note": "Over 31 values, with a standard error of about 0.25. In 3, the form leaves a lasting rearrangement of the film. In 2, the form is shallow in r²SCAN, and may ionise in a larger cell.", "r²SCAN": 0.13}, {"member": "cooled at 10 K/ps", "note": "Over 64 values, with a standard error of about 0.12. In 6, the form is shallow in r²SCAN, and may ionise in a larger cell. In 7, the form leaves a lasting rearrangement of the film.", "r²SCAN": 0.38}, {"member": "cooled at 270 K/ps", "note": "Over 32 values, with a standard error of about 0.17. In 8, the form leaves a lasting rearrangement of the film. In 5, the form relaxes to another structure in HSE06. In 1, the form is shallow in r²SCAN, and may ionise in a larger cell.", "r²SCAN": -0.25}]}]}